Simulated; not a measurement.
{"formula": "Mg2HfRh3", "space_group": "P-3m1", "property": "orbital make-up of the electronic states", "method": {"name": "r²SCAN, with Löwdin's projections of the states", "program": "our DFT code", "known_error": "In our tests on 61 crystals, our DFT code and VASP agreed within 0.05 eV on a centre and 1 point on a share nine times in ten, but another choice of orbitals often changes a share by 10 to 60% of itself, and typically moves a centre by 0.1 eV, or by 0.3 for an early metal's d and 0.7 for a metal's p."}, "notes": ["Our DFT code projects the states on free atoms' orbitals, made orthogonal by Löwdin's method, and our own script averages over energy, so counts and shares are approximate.", "A shell's centre is the mean energy of the middle 80% of its filled states, over all its element's atoms, and its marks are the means around their 10% and 90% points. Its count includes its share of the bonds, so a formally empty shell has one too.", "Energies are from the Fermi level, and states are counted down to −12 eV, or −17 for Hf 5d. A shell may have gaps between its marks, so its centre is a mean and needn't be a level. Weight in a distant band can pull a mark far out, and the centre too.", "Densities of states are of both spins, and are converged to about 5%, except beside narrow peaks and in dips. Those at the Fermi level are averaged over about 0.1 eV, so beside a steep edge they take in its tail.", "The rest of the states lies in shells that aren't named, such as most elements' outer s, or in no orbital, as between the atoms. Most metals' empty p shells aren't projected on, so their neighbours' counts and shares take in part of that weight.", "These states are calculated without spin–orbit coupling, which would split Hf 5d."], "caution": "The crystal's structure or ground state is in some doubt; see the notes after the results.", "structure": {"cell": {"a": 4.452, "c": 10.852}, "sites": [["Mg", "1a", 0, 0, 0], ["Mg", "1b", 0, 0, 0.5], ["Mg", "2d", "1/3", "2/3", 0.1586], ["Hf", "2d", "1/3", "2/3", 0.6707], ["Rh", "2c", 0, 0, 0.2502], ["Rh", "2d", "1/3", "2/3", 0.4163], ["Rh", "2d", "1/3", "2/3", 0.9137]], "relaxed_in": "r²SCAN", "starting_structure": "a calculated one from the Alexandria database"}, "values": {"filled_shells": {"Hf 5d": {"electrons_per_atom": 2.9, "centre_eV": -2.99, "lower_mark_eV": -4.6, "upper_mark_eV": -0.9}, "Rh 4d": {"electrons_per_atom": 8.6, "centre_eV": -2.42, "lower_mark_eV": -4.0, "upper_mark_eV": -1.1}}, "states_at_the_fermi_level_per_eV_per_atom": 0.28, "mean_states_per_eV_per_atom_in_ranges_from_the_fermi_level": {"−1.5 to 0 eV": 0.79, "−0.3 to 0 eV": 0.4, "0 to 0.3 eV": 0.25, "0 to 1.5 eV": 0.36}, "shares_at_the_fermi_level_percent": {"Rh 4d": 50, "Hf 5d": 18, "the rest": 32}, "states_at_the_fermi_level_per_eV_per_atom_of_its_element": {"Hf 5d": 0.3, "Rh 4d": 0.28}}, "ground_state": {"method": "r²SCAN", "program": "our DFT code", "energy_above_hull_meV_per_atom": 5, "magnetic_order": "none"}, "notes_on_the_results": {"notes": ["Within 1.5 eV of the Fermi level the density of states, per eV and atom and averaged over about 0.1 eV, is highest (1.75) at the lower end of that range. Within 1.5 eV of the Fermi level it is lowest (0.13) at +0.70 eV.", "The remaining notes are on the crystal's structure and ground state.", "The crystal lies 5 meV per atom above another structure of this formula, one built by analogy with a form of ScMg₂Rh₃, in space group P-3m1 too but with its atoms arranged differently."]}, "run_times": {"this_property": ["Our DFT code, r²SCAN single point with density of states (12 atoms, 324 k-points, 1,734-point k-mesh for the density of states): 17 s on 16 vCPUs (AMD EPYC)."]}}